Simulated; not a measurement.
{"formula": "Cs2K2ZnSb2", "space_group": "R-3m", "property": "refractive index and optical absorption", "method": {"name": "r²SCAN+rVV10 by independent particles, moved to HSE06's gap, without excitons, local fields, phonons or spin–orbit coupling", "program": "dft", "known_error": "In our tests on 54 crystals with direct gaps over 1.2 eV, it missed the refractive index measured below the gap by 3% on average, while Abbe numbers were about a quarter too high, and absorption near the edge was often only half the measured."}, "notes": ["If p, d or f levels of Sb form a band edge, spin–orbit coupling mixes them, which can brighten a weak or forbidden transition, though not one that parity forbids.", "The onsets share the error of HSE06's gap. In our tests on 150 semiconductors to which it gave 1 to 4 eV, HSE06 missed the measured gap by 0.3 eV on average, and was up to about 1 eV too narrow in ionic ones.", "The remaining notes are on the crystal's structure and ground state.", "Without spin–orbit coupling, a narrow gap in r²SCAN+rVV10 of a compound of Sb, Te, Hg or Tl can be too wide as well as too narrow."], "caution": "Some of these results are doubtful; see the notes after them.", "values": {"refractive_index_at_long_wavelengths": 2.35, "electronic_permittivity": 5.52, "refractive_index_at_589_nm": 3.03, "refractive_index_at_589_nm_by_polarisation": {"across c": 2.57, "along c": 3.77}, "birefringence_at_long_wavelengths": 0.551, "birefringence_at_589_nm": 1.199, "abbe_number": null, "onset_of_direct_absorption_at_1_per_μm_eV": 2.04, "onset_above_band_gap_eV": 0.63, "onset_of_direct_absorption_at_10_per_μm_eV": 2.3, "direct_absorption_at_589_nm_per_μm": 1.4, "efficiency_of_an_ideal_solar_cell_0.5_μm_thick_by_direct_absorption_percent": 15.4}, "structure": {"cell": {"a": 6.08, "c": 30.948}, "sites": [["Cs", "6c", 0, 0, 0.205], ["K", "6c", 0, 0, 0.3756], ["Zn", "3a", 0, 0, 0], ["Sb", "6c", 0, 0, 0.0796]], "relaxed_in": "r²SCAN+rVV10", "starting_structure": "a calculated one from the Open Quantum Materials Database"}, "ground_state": {"method": "r²SCAN+rVV10", "program": "dft", "energy_above_hull_meV_per_atom": 39, "magnetic_order": "none"}, "notes_on_the_results": {"notes": ["Every transition is moved up by 0.29 eV, which makes the least direct gap 1.51 eV, as in HSE06. The band gap in HSE06 is 1.40 eV, and without phonons nothing is absorbed between the two.", "The transition across r²SCAN+rVV10's least direct gap, at Γ, is forbidden or nearly so: its Kane energy 2|p|²/m is under 0.01 eV. The first transition at that point whose mean Kane energy is 1 eV or more lies 0.67 eV higher.", "Direct absorption that is under 1 per μm, but can still matter in a thick piece, begins at the least direct gap of 1.51 eV.", "The polarisations' onsets lie close together: their spread, from where one reaches 1 per μm to where all do, is 0.02 eV.", "Up to 9 eV, the mean ε₂, smoothed by 0.1 eV, has peaks of 7.6 at 3.1 eV and 9.5 at 4.1 eV.", "Light of 589 nm lies above the direct gap, so the index there is the real part of a complex one, which we haven't tested and which can change fast with the wavelength. The mean index rises by 0.1573 from 656 to 486 nm, for an Abbe number of 12.9, which doesn't count, since the crystal absorbs at or near those wavelengths.", "Sunlight (AM1.5G) offers 32.7 mA/cm² above the band gap of 1.40 eV, of which a film 500 nm thick on a mirror, with no reflection at its front, absorbs 15.3 by direct transitions. With only the radiative loss of a perfect absorber with that gap, a film's efficiency would be 15.4%.", "Spin–orbit coupling, which is left out, narrows the least direct gap by 0.18 eV, and may move the onsets by as much. The absorption at 589 nm could then be much stronger."]}, "run_times": {"this_property": ["HSE06 single point with band energies (7 atoms, 49 k-points, bands at 5 k-points): 37 s on 16 vCPUs (Intel Xeon).", "r²SCAN+rVV10 single point with independent-particle optics (7 atoms, 50 k-points, 94 bands, k·p interpolation between the k-points): 70 s on 4 vCPUs (Intel Xeon).", "r²SCAN+rVV10 single point with independent-particle optics (7 atoms, 50 k-points, 1 k-point for the optics, 14 empty bands): 36 s on 4 vCPUs (Intel Xeon).", "Together these used 17 vCPU-minutes."]}}